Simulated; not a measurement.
{"formula": "C8H24AsGaSi2", "space_group": "P-1", "property": "refractive index and optical absorption", "method": {"name": "r²SCAN+rVV10 by independent particles, moved to HSE06's gap, without excitons, local fields, phonons or spin–orbit coupling", "program": "dft", "known_error": "In our tests on three crystals of molecules or rare-gas atoms the refractive index was 6 to 9% too high, partly because their relaxed cells are denser than the measured ones."}, "notes": ["The onsets rest on HSE06's gap, which is too narrow in such crystals, and leave out excitons, which lower a real edge and so take back much of that error, or reverse it. In our two tests, that gap lay 0.3 and 0.4 eV above the measured edge of absorption.", "The remaining notes are on the crystal's structure and ground state.", "In a crystal of molecules, the gap in r²SCAN+rVV10 was typically 35 to 45% narrower than by G₀W₀ in our tests."], "values": {"refractive_index_at_long_wavelengths": 1.72, "electronic_permittivity": 2.96, "refractive_index_at_589_nm": 1.75, "refractive_index_at_589_nm_by_polarisation": {"at 27° from b": 1.73, "nearly perpendicular to the bc plane": 1.75, "at 38° from c": 1.78}, "birefringence_at_long_wavelengths": 0.041, "birefringence_at_589_nm": 0.048, "abbe_number": 31, "onset_of_direct_absorption_at_1_per_μm_eV": 5.15, "onset_above_band_gap_eV": 0.09, "onset_of_direct_absorption_at_10_per_μm_eV": 5.72, "direct_absorption_at_589_nm_per_μm": 0, "efficiency_of_an_ideal_solar_cell_0.5_μm_thick_by_direct_absorption_percent": 0.0}, "structure": {"cell": {"a": 8.982, "b": 9.226, "c": 9.559, "alpha": 78.93, "beta": 81.56, "gamma": 66.11}, "sites": [["Ga", "2i", 0.0443, 0.1503, 0.0681], ["Si", "2i", 0.1934, 0.1223, 0.6566], ["Si", "2i", 0.2603, 0.6827, 0.2467], ["C", "2i", 0.1254, 0.1579, 0.4726], ["C", "2i", 0.1291, 0.6638, 0.8546], ["C", "2i", 0.249, 0.2918, 0.6758], ["C", "2i", 0.2741, 0.125, 0.0671], ["C", "2i", 0.2342, 0.4873, 0.2858], ["C", "2i", 0.3175, 0.7245, 0.4111], ["C", "2i", 0.3729, 0.9274, 0.6869], ["C", "2i", 0.4249, 0.6776, 0.1014], ["As", "2i", 0.0165, 0.8874, 0.1687], ["H", "2i", 0.0265, 0.2757, 0.4534], ["H", "2i", 0.0825, 0.0686, 0.454], ["H", "2i", 0.1432, 0.4056, 0.6678], ["H", "2i", 0.0989, 0.6558, 0.7506], ["H", "2i", 0.138, 0.5528, 0.9255], ["H", "2i", 0.1509, 0.4834, 0.3806], ["H", "2i", 0.2254, 0.1581, 0.392], ["H", "2i", 0.1858, 0.466, 0.1967], ["H", "2i", 0.224, 0.7354, 0.4999], ["H", "2i", 0.2982, 0.2739, 0.7784], ["H", "2i", 0.2811, 0.2428, 0.0504], ["H", "2i", 0.2485, 0.6712, 0.8411], ["H", "2i", 0.3228, 0.0618, 0.1698], ["H", "2i", 0.3414, 0.303, 0.5909], ["H", "2i", 0.34, 0.8348, 0.3891], ["H", "2i", 0.3537, 0.0585, -0.0164], ["H", "2i", 0.346, 0.8284, 0.6667], ["H", "2i", 0.3516, 0.3878, 0.3059], ["H", "2i", 0.4095, 0.9007, 0.7961], ["H", "2i", 0.4017, 0.6488, 0.0034], ["H", "2i", 0.4379, 0.7926, 0.0765], ["H", "2i", 0.4304, 0.6265, 0.4459], ["H", "2i", 0.4778, 0.9319, 0.6143], ["H", "2i", 0.4582, 0.4134, 0.8639]], "relaxed_in": "r²SCAN+rVV10", "starting_structure": "a calculated one from the Materials Project"}, "ground_state": {"method": "r²SCAN+rVV10", "program": "dft", "energy_above_hull_meV_per_atom": 69, "magnetic_order": "none"}, "notes_on_the_results": {"notes": ["Every transition is moved up by 0.75 eV, which makes the least direct gap 5.06 eV, as in HSE06. That is also its band gap.", "The transition across r²SCAN+rVV10's least direct gap, at Γ, is allowed: its Kane energy 2|p|²/m is 1.13 eV, as a mean over polarisations.", "Some polarisation reaches 1 per μm at 5.07 eV, and at 5.62 eV all of them do, a spread of 0.55 eV. The first polarisation lies at 36° from b and the last at 28° from a, 85° apart.", "Up to 12 eV, the mean ε₂, smoothed by 0.1 eV, has peaks of 2.3 at 5.9 eV, 4.4 at 6.5 eV, 3.5 at 7.1 eV and 4.3 at 7.8 eV."]}, "run_times": {"this_property": ["HSE06 single point with band energies (72 atoms, 8 k-points, bands at 4 k-points): 32 s on 32 vCPUs (Intel Xeon).", "r²SCAN+rVV10 single point with independent-particle optics (72 atoms, 36 k-points, 264 bands, k·p interpolation between the k-points): 78 s on 16 vCPUs (Intel Xeon).", "r²SCAN+rVV10 single point with independent-particle optics (72 atoms, 36 k-points, 1 k-point for the optics, 108 empty bands): 33 s on 16 vCPUs (AMD EPYC).", "Together these used 47 vCPU-minutes."]}}